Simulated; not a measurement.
{"formula": "WNi4Cu", "space_group": "C2/m", "property": "electric field gradients and quadrupole couplings", "method": {"name": "r²SCAN", "program": "our DFT code", "known_error": "In our tests on 74 crystals, none a known magnet or with a U, 83 quadrupole couplings lay typically 10% from the measured ones, but small ones can be far off, and in four salts with nearly degenerate d orbitals Fe's Mössbauer splittings were mostly 1.6 to 3 times too large."}, "notes": ["The gradients are for atoms at rest. Vzz is the tensor's principal value of largest size. A coupling is the size of eQVzz/h, for the isotope's tabulated quadrupole moment Q (Stone, IAEA, INDC(NDS)-0833, 2021). A site's number counts its element's sites in the structure's order.", "Spin–orbit coupling is left out, which can move the gradients at and beside W. In our tests it moved some heavy elements' by next to nothing, and Bi's in Bi₂Se₃ by over half.", "We haven't compared a gradient at W with measurement, so the known error doesn't cover it.", "The gradients are those of the magnetic state, whose order, uneven filling of the orbitals or slight distortion can give a site a gradient or an asymmetry that the structure's symmetry forbids. Where it makes a site's atoms differ, the largest is given. An NQR line leaves out the hyperfine field of that order, which would split it."], "caution": "Some of these results are doubtful; see the notes after them.", "values": {"sites": {"W": {"Vzz_1e21_V_per_m2": -9.53, "asymmetry": 0.9}, "Ni1": {"Vzz_1e21_V_per_m2": -1.67, "asymmetry": 0.58, "isotope": "61Ni", "quadrupole_coupling_size_MHz": 6.53, "highest_NQR_line_MHz": 3.44}, "Ni2": {"Vzz_1e21_V_per_m2": 2.66, "asymmetry": 0.38, "isotope": "61Ni", "quadrupole_coupling_size_MHz": 10.4, "highest_NQR_line_MHz": 5.33}, "Cu": {"Vzz_1e21_V_per_m2": 2.91, "asymmetry": 0.43, "Vzz_axis": "towards a neighbouring W", "isotope": "63Cu", "quadrupole_coupling_size_MHz": 15.5, "highest_NQR_line_MHz": 7.97}}}, "structure": {"cell": {"a": 4.361, "b": 7.57, "c": 4.362, "beta": 107.89}, "sites": [["W", "2a", 0, 0, 0], ["Ni", "4g", 0, 0.3341, 0], ["Ni", "4h", 0, 0.1668, 0.5], ["Cu", "2d", 0, 0.5, 0.5]], "relaxed_in": "r²SCAN", "starting_structure": "a calculated one from the Alexandria database"}, "ground_state": {"method": "r²SCAN", "program": "our DFT code", "energy_above_hull_meV_per_atom": 91, "magnetic_order": "ferromagnetic", "kind_of_order_is_decided_in_this_method": false}, "notes_on_the_results": {"notes": ["By Löwdin's projections, Cu's d orbitals hold 9.68 electrons, and dxy + dx²−y² − (dxz + dyz)/2 − dz² is +0.08, with z along the axis of Vzz. These counts move charge from anions to cations, so they compare only between sites with like neighbours, and to about 0.03 electron. A positive imbalance makes Vzz more positive, but uneven p orbitals, which aren't counted, often outweigh it.", "The gradient at Ni1 and Ni2 is less sure than the known error says. In our repeats of gradients over 0.3 × 10²¹ V/m² that passed our other checks, our DFT code's and VASP's sizes differed by over a quarter at 17 of 48 sites of Ni and 12 of 44 of Ir, against 4% of all others.", "At W, Ni1 and Ni2, a coarser mesh of k-points may change the gradient by up to a quarter, or by 0.04 × 10²¹ V/m² where it is small.", "Where the asymmetry is near 1, Vzz's sign and axis say little.", "The remaining notes are on the crystal's structure and ground state.", "The magnetic order is undecided, since the lowest states are too close to rank with confidence. DFT often gives a metal weak moments that the real one lacks, so this one's may not be real."]}, "run_times": {"this_property": ["Our DFT code, r²SCAN single point with electric field gradients, 2 runs (6 atoms, spin-polarised): 86 s (3,150 k-points) and 2.5 min (6,144 k-points) on 16 vCPUs (AMD EPYC).", "Our DFT code, r²SCAN single point (6 atoms, 1,440 k-points, spin-polarised): 1.7 min on 16 vCPUs (Intel Xeon).", "Together these used 90 vCPU-minutes."]}}